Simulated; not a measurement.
{"formula": "KLiBeF4", "space_group": "P6_3", "property": "surface energy and band edges", "of": {"face": "(1 0 -1 1)", "terminations": ["F, with F at 0.49 Å and Be at 0.71 Å beneath it as cut", "F, with Li at 0.36 Å beneath it as cut"]}, "method": {"name": "r²SCAN on a slab", "program": "dft"}, "notes": ["The cut breaks 10.3 K–F (2.78 to 2.90 Å), 4.1 Li–F (1.83 Å) and 2.1 Be–F (1.55 Å) bonds per nm², for the two new faces together.", "The slab's two sides differ, so its energy and stress are their means, and any pair of numbers is in the order of the terminations.", "The slab is bare and stoichiometric. A learned potential (PET-OMat) chose its cut.", "The remaining notes are on the crystal's structure and ground state.", "The gap of a halide in r²SCAN is typically 25 to 35% too narrow, by our tests."], "caution": "Some of these results are doubtful; see the notes after them.", "values": {"mean_surface_energy_J_per_m2": null, "ionisation_energy_eV": null, "electron_affinity_eV": null}, "structure": {"cell": {"a": 5.016, "c": 8.602}, "sites": [["K", "2a", 0, 0, 0], ["Li", "2b", "1/3", "2/3", 0.1949], ["Be", "2b", "1/3", "2/3", 0.8028], ["F", "2b", "1/3", "2/3", 0.9832], ["F", "6c", 0.0395, 0.6654, 0.7472]], "relaxed_in": "r²SCAN", "starting_structure": "a calculated one from the Materials Project", "slab": {"atoms": 70, "thickness_A": 19.4, "surface_cell": {"a": 5.02, "b": 9.96, "gamma": 75.4}}}, "ground_state": {"method": "r²SCAN", "program": "dft", "energy_above_hull_meV_per_atom": 0, "magnetic_order": "none"}, "notes_on_the_results": {"notes": ["Those differ slightly, which adds to the error of any difference between the runs, and can by itself fail a check.", "As cut, the slab has an electric field inside, from a polar cut or from charge that passes between its sides, and it wasn't relaxed. Another termination of this face needn't have one. Such a field tilts a slab's levels, and makes its energy depend on its thickness. So its figures are unreliable, and none is given as a value."], "on_the_method": {"known_error": "None applies, since it gives no value."}}, "run_times": {"this_property": ["The learned potential PET-OMat, first guess at the structure, which DFT may not use (14 atoms): 8 s on 4 vCPUs (AMD EPYC).", "The learned potential PET-OMat, screening and relaxations of candidate slabs, 5 runs (at most 128 atoms): from 2.1 min (1 face) to 9.2 min (14 faces) on 16 vCPUs, summing to 18 min.", "r²SCAN single point (42 atoms, 16 k-points, cell with vacuum): 61 s on 4 vCPUs (Intel Xeon).", "r²SCAN single point (42 atoms, 121 k-points, cell with vacuum): 56 s on 16 vCPUs (Intel Xeon).", "r²SCAN single point, 7 runs: from 7 s (14 atoms, 48 k-points) to 1.9 min (84 atoms, 6 k-points, cell with vacuum) on 4 vCPUs, summing to 3.1 min.", "r²SCAN single point, 15 runs: from 10 s (14 atoms, 968 k-points) to 5.3 min (84 atoms, 55 k-points, cell with vacuum) on 16 vCPUs, summing to 15 min.", "r²SCAN relaxation in a fixed cell, 6 runs (cell with vacuum): from 17 s (42 atoms, 8 k-points, 6 steps) to 79 s (140 atoms, 4 k-points, 9 steps) on 16 vCPUs, summing to 4.3 min.", "r²SCAN single point with band energies, 3 runs (cell with vacuum): from 44 s (98 atoms, 9 k-points, bands at 16 k-points) to 1.9 min (140 atoms, 6 k-points, bands at 14 k-points) on 16 vCPUs, summing to 3.8 min.", "r²SCAN single point with band energies (14 atoms, 48 k-points, bands at 1 k-point): 7 s on 4 vCPUs (Intel Xeon).", "HSE06 single point with band energies (14 atoms, 48 k-points, bands at 2 k-points): 9 s on 16 vCPUs (AMD EPYC).", "HSE06 single point (42 atoms, 6 k-points, cell with vacuum): 35 s on 16 vCPUs (Intel Xeon).", "Together these used 12 vCPU-hours.", "These runs were for 8 cuts of its faces together."]}}